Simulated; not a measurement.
{"formula": "RbMgBi", "space_group": "P4/nmm", "property": "spin–orbit splittings at the band edges", "method": {"name": "r²SCAN with spin–orbit coupling", "program": "dft", "known_error": "In our tests on 11 semiconductors with no atom heavier than tellurium, r²SCAN's split-off energies were typically 5% under the measured ones (in Carrier and Wei, arXiv:cond-mat/0403409), while its gaps are usually too narrow, and its spin splittings have had only one test against measurement (Sakano et al., arXiv:1205.3005)."}, "notes": ["The bands, and so the gap, were made self-consistent with spin–orbit coupling, with no atom moved.", "The crystal has an inversion, which with time reversal keeps every level twofold, so no band's spins are split.", "The remaining notes are on the crystal's structure and ground state.", "The ground state's two gaps alone don't show whether spin–orbit coupling has inverted the bands.", "Without spin–orbit coupling, the gap in r²SCAN+rVV10 of a compound of Pb, Bi or Po can be far wider than the real one, as it is in PbTe and Bi₂Te₃.", "With spin–orbit coupling a gap in r²SCAN+rVV10 is usually too narrow, unless the bands are inverted, so it needn't be nearer the real one than the gap without."], "caution": "Some of these results are doubtful; see the notes after them.", "values": {"r²SCAN_gap_without_the_coupling_eV": 0.91, "r²SCAN_gap_with_the_coupling_eV": 0.36, "valence_top_at": "Z", "conduction_bottom_at": "Γ", "valence_spin_splitting_meV": 0, "valence_spin_splitting_coefficient_α_eV_Å": 0, "conduction_spin_splitting_meV": 0, "conduction_spin_splitting_coefficient_α_eV_Å": 0}, "structure": {"origin_choice": 2, "cell": {"a": 4.945, "c": 8.63}, "sites": [["Rb", "2c", 0.25, 0.25, 0.352], ["Mg", "2a", 0.75, 0.25, 0], ["Bi", "2c", 0.25, 0.25, 0.8043]], "relaxed_in": "r²SCAN+rVV10", "starting_structure": "a calculated one, made by putting other elements into a structure from the Materials Project or the Crystallography Open Database and relaxing it with the learned potential PET-OMat"}, "ground_state": {"method": "r²SCAN+rVV10", "program": "dft", "energy_above_hull_meV_per_atom": 0, "magnetic_order": "none"}, "notes_on_the_results": {"notes": ["In so narrow a gap the coupling may have inverted the bands, which this calculation doesn't check.", "Without the coupling, neither edge is a threefold level that lies clear of the other bands, so no split-off energy is given."]}, "run_times": {"this_property": ["r²SCAN single point, 2 runs (6 atoms): 8 s (75 k-points) and 12 s (192 k-points) on 4 vCPUs (Intel Xeon).", "r²SCAN single point with band energies, 2 runs (6 atoms, 100 k-points): 12 s (bands at 6 k-points) and 17 s (bands at 66 k-points) on 4 vCPUs (Intel Xeon).", "r²SCAN+SOC single point with band energies (6 atoms, 64 k-points, with a search for the band edges over many further k-points): 10 s on 16 vCPUs (Intel Xeon).", "Together these used 5.9 vCPU-minutes."]}}